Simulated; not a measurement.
{"formula": "CeSe2S", "space_group": "P2_1/m", "property": "effective masses", "method": {"name": "r²SCAN+rVV10 without spin–orbit coupling or phonons, as the bare bands' conductivity masses, averaged over each edge's carriers at 300 K", "program": "The DFT code and BoltzTraP2 26.3.1"}, "notes": ["The layers lie in the ab plane.", "A carrier's mass is the harmonic mean over directions.", "The distance to the next band is the least at one k-point, among the states within 0.1 eV of the edge.", "Values are capped at 50 mₑ. A heavier mass is only rough, and the interpolation's noise can make it far too light.", "Coordinates of k are in the reciprocal axes of the conventional cell.", "The remaining notes are on the crystal's structure and ground state.", "r²SCAN leaves the 4f electron of trivalent Ce at the Fermi level, which can make an insulator a metal. A partly filled 4f shell has several states in r²SCAN, and a calculation can end in one that is up to 0.1 eV per atom above the lowest."], "caution": "Some of these results are doubtful; see the notes after them.", "values": {"electron_mass_mₑ": 16, "electron_masses_by_direction_mₑ": {"along b": 8.9, "along a": 14, "normal to the ab plane": "over 50"}, "electron_mass_within_layers_mₑ": 11, "electron_density_of_states_mass_mₑ": 20, "effective_density_of_conduction_states_at_300_K_per_cm3": 2.3e+21, "conduction_bottom_at": "near k = (0, 0.3, 0.16)", "distance_to_the_next_conduction_band_eV": 0.0, "hole_mass_mₑ": 3.2, "hole_masses_by_direction_mₑ": {"along b": 2.3, "at 4° from a": 2.5, "at 4° from the normal to the ab plane": 8.6}, "hole_mass_within_layers_mₑ": 2.4, "hole_density_of_states_mass_mₑ": 6.9, "effective_density_of_valence_states_at_300_K_per_cm3": 4.5e+20, "valence_top_at": "near k = (0.15, 0.02, −0.17)", "distance_to_the_next_valence_band_eV": 0.0}, "structure": {"cell": {"a": 5.504, "b": 4.096, "c": 9.356, "beta": 97.28}, "sites": [["Ce", "2e", 0.2187, 0.25, 0.3551], ["Se", "2e", 0.0466, 0.25, 0.8238], ["Se", "2e", 0.6293, 0.25, 0.8443], ["S", "2e", 0.735, 0.25, 0.4419]], "relaxed_in": "r²SCAN+rVV10", "starting_structure": "a guess, made by putting other elements into another crystal's structure, and relaxing or resizing it with learned potentials"}, "ground_state": {"method": "r²SCAN+rVV10", "program": "dft", "energy_above_hull_meV_per_atom": 12, "magnetic_order": "none"}, "notes_on_the_results": {"notes": ["The conduction band comes within 0.02 eV of its bottom at a point near k = (0, 0.31, 0.5) too.", "Electrons, whose edge lies at a point near k = (0, 0.3, 0.16): 8.87 mₑ along b, 14.1 along a and 440 normal to the ab plane, with a harmonic mean of 16.1. Within the layers the mass runs from 8.87 mₑ along b to 14.1 along a, with a harmonic mean of 10.9. Their band comes within 0.02 eV of that edge at a point near k = (0, 0.31, 0.5). Their density-of-states mass, with all bands and valleys, is 20.3 mₑ. At the edge's own wavevector, the next band lies 0.06 eV higher. Among the states within 0.1 eV of the edge, that vertical distance falls to zero.", "HSE06 puts a band edge in another valley, so the masses may differ from these.", "The gap of these bands, 0.75 eV, is well under HSE06's with spin–orbit coupling, 1.37, so their edges may be other states than the real ones, or have other shapes.", "The conduction band may be cerium's 4f, which r²SCAN misplaces.", "The remaining notes are on the crystal's structure and ground state.", "Another structure of this formula, one from Alexandria in space group Cmcm, lies 11 meV per atom below the crystal.", "At its size, the gap in r²SCAN+rVV10 is typically 20 to 40% too narrow, by our tests, and can be under half the real one.", "Its Ce comes out tetravalent, with no moment, which is doubtful in a compound without N, O, F or Cl: in our tests Ce was trivalent in all 30 such compounds that had a gap and a measured structure, though most of their formulas ask for that. So the real crystal, if it exists, may have moments on Ce, and then a narrower gap or none, whatever the method's usual error."], "on_the_method": {"known_error": "We have no test on bands as narrow as its electrons' and holes', whose masses depend strongly on the functional, and whose real carriers often hop as small polarons."}}, "run_times": {"this_property": ["r²SCAN+rVV10 single point with band energies, 5 runs (8 atoms, 120 k-points): from 10 s (bands at 320 k-points) to 14 s (bands at 262 k-points) on 16 vCPUs, summing to 60 s.", "r²SCAN+rVV10 single point with band energies (8 atoms, 120 k-points, bands at 2 k-points): 8 s on 4 vCPUs (AMD EPYC).", "BoltzTraP2, band interpolation and Boltzmann transport (8 atoms, 16 bands, 594 irreducible k-points): 15 s on 4 vCPUs (AMD EPYC).", "Together these used 18 vCPU-minutes."]}}